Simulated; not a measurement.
{"formula": "TlGaUBr6", "space_group": "P-31c", "property": "band gap", "method": {"name": "HSE06, without phonons or spin–orbit coupling", "program": "dft", "known_error": "We have no test on such magnets, and in our tests on four magnetic dioxides of actinides HSE06 missed the measured gap by 0.3 eV on average."}, "notes": ["The least direct gap is taken within one spin.", "Spin–orbit coupling, which is left out, may narrow this gap.", "In our tests on 202 insulators with thallium, it took 0.15 eV off the gap in the median, and up to 1.0.", "The remaining notes are on the crystal's structure and ground state.", "The ground state's moments on uranium are the spins alone, without the orbital moments that spin–orbit coupling brings. The real moments on uranium, and their order, may be quite different, or they may vanish.", "r²SCAN+U can choose the wrong magnetic order, or give one to a crystal that really has none."], "caution": "Some of these results are doubtful; see the notes after them.", "values": {"band_gap_eV": 2.2, "gap_type": "indirect", "valence_top_at": "Γ", "conduction_bottom_at": "M", "least_direct_gap_eV": 2.27, "least_direct_gap_at": "Γ", "band_gap_with_spin_orbit_eV": null, "sizes_of_the_largest_moments_within_atomic_spheres_μB": {"U": 1.95}}, "structure": {"cell": {"a": 7.717, "c": 13.565}, "sites": [["Tl", "2b", 0, 0, 0], ["Ga", "2c", "1/3", "2/3", 0.25], ["U", "2d", "2/3", "1/3", 0.25], ["Br", "12i", 0.0291, 0.3795, 0.6311]], "relaxed_in": "r²SCAN+U (U = 1 eV on uranium)", "starting_structure": "a calculated one from the Alexandria database"}, "ground_state": {"method": "r²SCAN+U", "program": "dft", "energy_above_hull_meV_per_atom": 107, "band_gap_eV": 1.13, "band_gap_with_spin_orbit_eV": 0.94, "magnetic_order": "ferromagnetic", "kind_of_order_is_decided_in_this_method": false}, "notes_on_the_results": {"notes": ["Both edges belong to the majority spin.", "HSE06's state is the lower of two that were found with the d or f orbitals filled differently, by 82 meV per atom.", "HSE06 with spin–orbit coupling isn't set up here for magnets. The change that the coupling makes in r²SCAN+U would leave a gap of 2.01 eV, but what it does to this partly filled shell there needn't hold in HSE06.", "The remaining notes are on the crystal's structure and ground state.", "The magnetic order is undecided, since the lowest states are too close to rank with confidence. The spins lie 7.7 Å or more apart and hardly couple, so they would be paramagnetic at all but the lowest temperatures.", "The gap depends on the order: in r²SCAN+U and on the same k-points, another state, with opposed spins and no net moment, has a gap that is 0.14 eV wider."]}, "run_times": {"this_property": ["HSE06 single point with band energies (18 atoms, 12 k-points, bands at 2 k-points, spin-polarised): 9.2 min on 16 vCPUs (Intel Xeon).", "HSE06 single point with band energies (18 atoms, 12 k-points, bands at 2 k-points, spin-polarised): 3.3 min on 32 vCPUs (Intel Xeon).", "PBEsol+U single point, 2 runs (18 atoms, 2×2×2 k-mesh, spin-polarised): 28 to 33 s each on 4 vCPUs (Intel Xeon).", "PBEsol+U search for the lowest filling of the orbitals (18 atoms, 2×2×2 k-mesh, spin-polarised, light settings): 1.9 min on 4 vCPUs (Intel Xeon).", "Together these used 4.4 vCPU-hours."]}}